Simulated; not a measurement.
{"formula": "SrZn2As2", "space_group": "P-3m1", "property": "dielectric response", "method": {"name": "r²SCAN perturbation theory, at 0 K", "program": "dft", "known_error": "In our tests against measurements, in r²SCAN, electronic permittivities of main-group and closed-shell compounds were typically 4% too high (65 crystals), and static ones under 20 were 4% off (85, mostly measured at room temperature)."}, "notes": ["In our tests on crystals that have gaps under 1.5 eV and no Pb or Bi, the electronic permittivity was up to 40% off.", "The indices and the reflectance, at normal incidence, hold well below the gap and above the vibrations, and the polarisability is by Clausius and Mossotti's relation. A single permittivity is a mean over directions, and the single index and the reflectance follow from the mean electronic permittivity. The principal indices are listed lowest first, and the birefringence is their spread.", "Tensors have x along a and y in the plane of a and b, and a Born tensor is that of the atom at its site's listed position, with a row for each direction of the field.", "The listed frequencies are harmonic, at Γ and transverse, with each degenerate set given once. Stability away from Γ wasn't calculated."], "caution": "Some of these results are doubtful; see the notes after them.", "structure": {"cell": {"a": 4.214, "c": 7.271}, "sites": [["Sr", "1a", 0, 0, 0], ["Zn", "2d", "1/3", "2/3", 0.3713], ["As", "2d", "1/3", "2/3", 0.7278]], "relaxed_in": "r²SCAN", "starting_structure": "a calculated one from the Materials Project"}, "values": {"static_permittivity": 18.2, "electronic_permittivity": 10.8, "ionic_permittivity": 7.45, "refractive_index": 3.28, "principal_refractive_indices": [3.158, 3.343, 3.343], "birefringence": 0.185, "reflectance_below_the_gap": 0.284, "electronic_polarisability_Å3_per_formula_unit": 20.4, "static_permittivity_tensor": [[17.2, 0, 0], [0, 17.2, 0], [0, 0, 20.2]], "electronic_permittivity_tensor": [[11.2, 0, 0], [0, 11.2, 0], [0, 0, 9.97]], "born_charges_e": [{"site": "Sr", "mean": 2.64, "tensor": [[2.14, 0, 0], [0, 2.14, 0], [0, 0, 3.63]]}, {"site": "Zn", "mean": 1.88, "tensor": [[2.08, 0, 0], [0, 2.08, 0], [0, 0, 1.49]]}, {"site": "As", "mean": -3.2, "tensor": [[-3.15, 0, 0], [0, -3.15, 0], [0, 0, -3.31]]}], "infrared_active_frequencies_cm-1": [109, 144, 183, 185], "permittivity_that_each_adds": [0.31, 3.07, 0.34, 3.73], "other_optical_frequencies_cm-1": [66, 123, 188, 193], "highest_polar_longitudinal_frequency_cm-1": 228}, "ground_state": {"method": "r²SCAN", "program": "dft", "energy_above_hull_meV_per_atom": 0, "magnetic_order": "none"}, "notes_on_the_results": {"notes": ["The k-mesh may be coarse for the vibrations. It wasn't refined further, since a small error in their forces would change the static permittivity by under 4%.", "The least direct gap is only 0.72 eV in r²SCAN, whose gaps are usually too narrow, so the electronic permittivity and the figures that follow from it may be too large. In our tests r²SCAN's ε∞ was 7% above measurement in GaAs, but 29% in Cu₂O, whose band edge has d states.", "Of the 7.45 that the ions add to the mean permittivity, 3.73 comes from the vibration at 185 cm⁻¹ (kinetic energy 56% As and 40% Zn) and 3.07 from that at 144 cm⁻¹ (59% Sr and 41% As). The lowest vibration that adds 0.1 or more is at 109 cm⁻¹ (72% Sr and 24% Zn), and adds 0.31. The polar vibrations' mean frequency, weighted by what each adds and taken over inverse squares, is 159 cm⁻¹.", "The lowest optical vibration's kinetic energy is 52% Zn and 48% As, and the highest one's 52% As and 48% Zn.", "The structure's symmetry forbids piezoelectricity.", "The remaining notes are on the crystal's structure and ground state.", "Learned potentials relaxed some other structures of this formula and put them higher, and DFT didn't calculate them, so one may still be lower.", "At its size, the gap in r²SCAN is typically 20 to 40% too narrow, by our tests, and can be under half the real one."]}, "run_times": {"this_property": ["r²SCAN DFPT Γ-point phonons, permittivity and Born charges with their ground state (5 atoms, 375 k-points, 375-point k-mesh for the density and further k-points of its own for the field's response): 43 s on 16 vCPUs (AMD EPYC)."]}}